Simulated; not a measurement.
{"formula": "AuAsTe", "space_group": "Cm", "property": "Mössbauer parameters", "of": {"nucleus": "197Au"}, "method": {"name": "r²SCAN+rVV10", "program": "dft", "known_error": "Those of linear gold(I) were 11 to 38% too small, and those of square-planar gold(III) up to 1.9 mm/s off, most of all where the measured one is near zero."}, "notes": ["Spin–orbit coupling is left out, which can move the gradients at and beside Au and Te. In our tests it moved some heavy elements' by next to nothing, and Bi's in Bi₂Se₃ by over half.", "The line was fitted to shifts from −1.47 to +2.45 mm/s, so one outside that range may be further off."], "values": {"sites": {"Au": {"isomer_shift_mm_per_s": null, "quadrupole_splitting_mm_per_s": 2.61, "Vzz_1e21_V_per_m2": 23.9, "asymmetry": 0.41, "Vzz_axis": "at 87° to its shortest bond (to As)"}}}, "structure": {"cell": {"a": 7.924, "b": 6.164, "c": 6.311, "beta": 107.96}, "sites": [["Au", "4b", 0, 0.2493, 0], ["As", "4b", 0.1866, 0.2993, 0.7375], ["Te", "4b", 0.3256, 0.2548, 0.3121]], "relaxed_in": "r²SCAN+rVV10", "starting_structure": "a calculated one from the Alexandria database"}, "ground_state": {"method": "r²SCAN+rVV10", "program": "dft", "energy_above_hull_meV_per_atom": 63, "magnetic_order": "none"}, "notes_on_the_results": {"notes": ["The parameters are for atoms at rest. Velocities are for the γ ray of 77.3 keV. The splitting has the sign of eQVzz, for the ground level's tabulated quadrupole moment Q of +547 mb (Stone, IAEA, INDC(NDS)-0833, 2021).", "At Au the isomer shift comes out as +2.61 mm/s.", "By Löwdin's projections in the DFT code, Au's d orbitals hold 9.59 electrons, and dxy + dx²−y² − (dxz + dyz)/2 − dz² is −0.22, with z along the axis of Vzz. These counts move charge from anions to cations, so they compare only between sites with like neighbours, and to about 0.03 electron. A positive imbalance makes Vzz more positive, but uneven p orbitals, which aren't counted, often outweigh it.", "The isomer shift is against a source in Pt, from the density at the nucleus by a straight line that is fitted to the measured shifts of 12 sites. It misses those by nearly a fifth of their range, so the shift isn't given as a value."]}, "run_times": {"this_property": ["r²SCAN+rVV10 single point with electric field gradients (6 atoms, 2,816 k-points): 1.8 min on 16 vCPUs (Intel Xeon).", "r²SCAN+rVV10 single point with electric field gradients on a coarser k-mesh as a check (6 atoms, 1,352 k-points): 2.8 min on 4 vCPUs (Intel Xeon).", "r²SCAN+rVV10 single point (6 atoms, 594 k-points): 12 s on 16 vCPUs (AMD EPYC).", "Together these used 42 vCPU-minutes."]}}